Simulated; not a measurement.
{"property": "binding energies and charge levels of a defect pair", "host": "4H-SiC", "formula": "SiC", "space_group": "P6_3mc", "defect": "C on a site of Si next to O on a site of C", "symbol": "C_Si–O_C", "method": "The defects' values and the gaps are calculated by DFT, and not measured. The main ones are the hybrid HSE06's, with r²SCAN's beside them where those were obtained. The program is the DFT code, a plane-wave PAW code, at 420 eV, with one mean-value k-point in each supercell. In every functional the cell is held at r²SCAN's lattice, and the host's sites and the distances between them are r²SCAN's. At each charge r²SCAN relaxed many starts in the small cell (sites, bonds made or broken, spins and random moves), and the best of those in the main cell. HSE06 then relaxed the best few at the charges that might be stable, with further starts where a carrier might settle on one atom. In the main cell the lowest states' energies add r²SCAN's change from that k-point to a 2×2×2 mesh. Charged cells have Kumagai and Oba's correction (Phys. Rev. B 89, 195205), by our own code, with the static permittivity. Band edges are the perfect crystal's in the same functional, a hybrid's from a coarse mesh plus r²SCAN's change to a fine one, and they aren't shifted to the measured gap. As a check of the size, r²SCAN's lowest structures were relaxed again in the large cell. There is no spin–orbit coupling, dispersion term or vibrational energy. Each run's spin is collinear and fixed. Open shells with no net spin were tried only on dangling bonds in a covalent crystal, or where some moments had turned over by themselves. Holes on separate anions were mostly tried only with parallel spins, so their net spin is undecided.", "known_error": "Against 60 measured levels of pairs, most of them in Si and none a deep one in an oxide, this method's HSE06 missed by 0.09 eV on average and by at most 0.42, so close levels or spins may be in the wrong order, and 14 of the 60 came out metastable or at or beyond a band's edge. Against 18 measured binding energies HSE06 missed by 0.21 eV on average and by at most 0.74, nearly always binding too strongly. Other functionals' values weren't checked against measurements. Levels in wide-gap oxides and nitrides are probably less sure, since they move with the share of exact exchange. The large cell moved about 95% of r²SCAN's levels and bindings by 0.09 eV or less, though it tends to move a layered host's further. Searching 61 defects again, with three times the random moves, found a lower state in HSE06 for 5 of them, by 0.2 to 0.5 eV, and at 7 of 183 stable charges.", "definitions": "The two parts are nearest neighbours of their kinds of site, and an interstitial lies beside its partner or on an atom beside it. A binding energy is the separate parts' energy less the pair's, so it's positive where they attract. At a fixed charge the parts share it in the cheapest way that their counted states allow, which may leave a hole (h⁺) or an electron (e⁻) to the crystal. At a given Fermi level each has its own stable charge, and electrons come and go at that level. A neutral defect is the lowest of its neutral state and its charged ones with their carriers given to the crystal, at the band's edge or self-trapped. Each charge has the lowest sites, shape and spin that were found for it, so a level may join states on unlike sites. Levels are thermodynamic. Stable charges, structures and unlabelled values are HSE06's. A level at or just beyond an edge is of a localised state, and may lie inside the real gap, above all where HSE06's is too narrow. Another functional's values are for the same charges, from its own valence band, and may lie outside its own gap. They're left out where no such state was obtained in it, or its lowest isn't counted. A state isn't counted if a carrier has over 30% of its weight spread on the far half of the atoms, so shallow, hydrogen-like levels are missing, and such a donor or acceptor shows as charged across the gap. Nor is one in which the host breaks down at an extreme charge, by joining its anions with more holes than the parts bring or by further atoms leaving their sites, though most that have a milder charge's shape do count, as do most pairs with v_O at +2. Such states weren't searched in full. A state's energy is its cell's less the perfect cell's, with its electrons exchanged at the valence band's top and no reservoir for its atoms. Its nearest atoms are in Å from its middle. An atom's moment is the spin in its share of the cell, which can be a neighbour's dangling bond's. A small v is a vacancy.", "notes_with_values_in_HSE06_unless_they_name_another_method": [], "band_gap_eV": {"HSE06": 3.14, "r2SCAN": 2.6}, "binding_energies": {"at_fixed_charge": [{"reaction": "C_Si(0) + O_C(+2) → C_Si–O_C(+2)", "binding_eV": {"HSE06": 1.47, "r2SCAN": 1.55, "r2SCAN_in_the_large_cell": 1.56}}, {"reaction": "C_Si(0) + O_C(+1) → C_Si–O_C(+1)", "binding_eV": {"HSE06": 2.29, "r2SCAN": 2.34, "r2SCAN_in_the_large_cell": 2.31}}, {"reaction": "C_Si(0) + O_C(0) → C_Si–O_C(0)", "binding_eV": {"HSE06": 2.1, "r2SCAN": 2.16, "r2SCAN_in_the_large_cell": 2.13}}], "by_fermi_level_in_HSE06": [{"fermi_level": "the valence band's top", "reaction": "C_Si(0) + O_C(+2) → C_Si–O_C(+2)", "binding_eV": {"HSE06": 1.47}}, {"fermi_level": "mid-gap", "reaction": "C_Si(0) + O_C(+2) + e⁻ → C_Si–O_C(+1)", "binding_eV": {"HSE06": 1.74}}, {"fermi_level": "the conduction band's bottom", "reaction": "C_Si(0) + O_C(0) → C_Si–O_C(0)", "binding_eV": {"HSE06": 2.1}}], "between_neutral_defects_in_HSE06": {"binding_eV": {"HSE06": 2.1}, "with_their_carriers_in_the_crystal": []}, "further_apart_in_r2SCAN": {"charge": 2, "about": "Some pairings beyond nearest neighbours, on the nearest pair's kinds of site, each relaxed once at its spin, with no search. A negative energy means that it's bound more strongly.", "pairings": [{"sites_apart_Å": 3.61, "energy_above_the_nearest_pair_eV": {"r2SCAN": 1.49}}]}}, "stable_charges_in_HSE06": [2, 1, 0], "charge_transition_levels": [{"transition": "(+2/+1)", "above_valence_band_eV": {"HSE06": 1.3, "r2SCAN": 0.9, "r2SCAN_in_the_large_cell": 0.93}, "below_conduction_band_in_HSE06_eV": 1.84}, {"transition": "(+1/0)", "above_valence_band_eV": {"HSE06": 2.52, "r2SCAN": 2.15, "r2SCAN_in_the_large_cell": 2.14}, "below_conduction_band_in_HSE06_eV": 0.62}], "parts_alone": {"C_Si": {"stable_charges_in_HSE06": [0], "charge_transition_levels": []}, "O_C": {"stable_charges_in_HSE06": [2, 1, 0], "charge_transition_levels": [{"transition": "(+2/+1)", "above_valence_band_eV": {"HSE06": 2.12, "r2SCAN": 1.69, "r2SCAN_in_the_large_cell": 1.68}, "below_conduction_band_in_HSE06_eV": 1.02}, {"transition": "(+1/0)", "above_valence_band_eV": {"HSE06": 2.33, "r2SCAN": 1.97, "r2SCAN_in_the_large_cell": 1.96}, "below_conduction_band_in_HSE06_eV": 0.81}]}}, "states": [{"method": "HSE06, with r²SCAN's change to the finer mesh in its energy", "charge": 2, "stable_for_fermi_levels_eV": [0.0, 1.3], "net_spin_μB": 0, "structure": "One C lies 0.51 Å from a 4-fold site of Si, with 3 C at 1.51 to 1.52 Å. One O lies 0.35 Å from a 4-fold site of C, with 3 Si at 1.84 Å. Those two atoms are 2.75 Å apart.", "energy_eV": {"HSE06": 69.865}, "of_which_Kumagai_Oba_correction_eV": 0.521, "nearest_atoms": ["C -1.12 -0.65 0.46", "O 1.12 0.65 -0.46", "C -0.77 -1.96 -0.21", "C -2.07 0.31 -0.21", "C -0.77 -0.45 1.93", "Si 0.89 0.52 -2.28", "Si 0.89 2.32 0.27", "Si 2.45 -0.39 0.27"], "next_state_found": {"method": "HSE06, with r²SCAN's change to the finer mesh in its energy", "higher_by_eV": {"HSE06": 0.19}, "net_spin_μB": 0, "structure": "One O lies 0.33 Å from a 4-fold site of C, with 3 Si at 1.84 to 1.85 Å. One C lies 0.52 Å from a 4-fold site of Si, with 3 C at 1.51 to 1.53 Å. Those two atoms are 2.73 Å apart."}}, {"method": "HSE06, with r²SCAN's change to the finer mesh in its energy", "charge": 1, "stable_for_fermi_levels_eV": [1.3, 2.52], "net_spin_μB": 1, "structure": "One C lies 0.52 Å from a 4-fold site of Si, with 3 C at 1.56 Å. One O lies 0.38 Å from a 4-fold site of C, with 3 Si at 1.83 Å. Those two atoms are 2.79 Å apart. Its largest moments, in μB, are 0.58 on C.", "energy_eV": {"HSE06": 71.166}, "of_which_Kumagai_Oba_correction_eV": 0.101, "nearest_atoms": ["C 0.00 1.31 0.47", "O 0.00 -1.31 -0.47", "C -1.35 1.68 -0.23", "C 0.00 0.91 1.98", "C 1.35 1.69 -0.23", "Si 0.00 -1.02 -2.27", "Si 1.56 -1.92 0.27", "Si -1.56 -1.93 0.27"], "next_state_found": {"method": "HSE06, with r²SCAN's change to the finer mesh in its energy", "higher_by_eV": {"HSE06": 0.13}, "net_spin_μB": 1, "structure": "One C lies 0.52 Å from a 4-fold site of Si, with 3 C at 1.56 to 1.57 Å. One O lies 0.35 Å from a 4-fold site of C, with 3 Si at 1.83 to 1.84 Å. Those two atoms are 2.76 Å apart. Its largest moments, in μB, are 0.58 on C."}}, {"method": "HSE06, with r²SCAN's change to the finer mesh in its energy", "charge": 0, "stable_for_fermi_levels_eV": [2.52, 3.14], "net_spin_μB": 0, "structure": "One C lies 0.75 Å from a 4-fold site of Si, with 3 C at 1.59 to 1.60 Å. One O lies 0.37 Å from a 4-fold site of C, with 3 Si at 1.82 to 1.84 Å. Those two atoms are 3.00 Å apart.", "energy_eV": {"HSE06": 73.685}, "of_which_Kumagai_Oba_correction_eV": 0, "nearest_atoms": ["C 0.00 1.41 0.51", "O 0.00 -1.41 -0.51", "C 0.00 0.78 1.97", "C -1.38 1.57 -0.28", "C 1.38 1.58 -0.28", "Si 0.00 -1.13 -2.31", "Si -1.56 -2.04 0.23", "Si 1.56 -2.04 0.23", "Si -1.47 3.35 0.28", "Si 0.00 2.51 2.70", "Si 1.48 3.36 0.28"], "next_state_found": {"method": "HSE06, with r²SCAN's change to the finer mesh in its energy", "higher_by_eV": {"HSE06": 0.13}, "net_spin_μB": 0, "structure": "One C lies 0.61 Å from a 4-fold site of Si, with 3 C at 1.56 to 1.58 Å. One O lies 0.36 Å from a 4-fold site of C, with 3 Si at 1.83 to 1.84 Å. Those two atoms are 2.86 Å apart."}}, {"method": "HSE06, with r²SCAN's change to the finer mesh in its energy", "charge": -1, "stable_for_fermi_levels_eV": null, "net_spin_μB": 1, "structure": "One C lies 0.77 Å from a 4-fold site of Si, with 3 C at 1.60 Å. One O lies 0.37 Å from a 4-fold site of C, with 2 Si at 1.73 Å. Those two atoms are 2.99 Å apart. Its largest moments, in μB, are 0.27 on Si.", "energy_eV": {"HSE06": 77.177}, "of_which_Kumagai_Oba_correction_eV": 0.208}, {"method": "HSE06, with r²SCAN's change to the finer mesh in its energy", "charge": -2, "stable_for_fermi_levels_eV": null, "net_spin_μB": 0, "structure": "One C lies 0.78 Å from a 4-fold site of Si, with 3 C at 1.60 Å. One O lies 0.41 Å from a 4-fold site of C, with 2 Si at 1.68 Å. Those two atoms are 2.96 Å apart. Of the host's other atoms, these have drawn together: Si–Si from 3.08 to 2.53 Å, Si–Si from 3.08 to 2.54 Å and Si–Si from 3.08 to 2.54 Å.", "energy_eV": {"HSE06": 80.483}, "of_which_Kumagai_Oba_correction_eV": 0.698}], "search": {"charges_tried": [-2, -1, 0, 1, 2, 3, 4], "r2SCAN_relaxations_in_the_small_cell": 321, "r2SCAN_relaxations_in_the_main_cell": 32, "HSE06_relaxations": 16}, "host_crystal": {"lattice": "relaxed in r²SCAN", "primitive_cell_Å": ["3.0775 0.0000 0.0000", "-1.5388 2.6652 0.0000", "0.0000 0.0000 10.0765"], "atoms_Å": ["Si 0.0000 0.0000 10.0762", "Si 0.0000 0.0000 5.0380", "Si 0.0000 1.7768 2.5194", "Si 1.5388 0.8884 7.5577", "C 0.0000 0.0000 1.8885", "C 0.0000 0.0000 6.9268", "C 0.0000 1.7768 4.4143", "C 1.5388 0.8884 9.4526"], "static_permittivity_in_r2SCAN_xx_yy_zz": [9.7, 9.7, 10.4], "supercells": {"small": {"atoms": 96, "nearest_image_Å": 10.7}, "main": {"atoms": 160, "nearest_image_Å": 12.3, "matrix": [[0, 4, 0], [2, -1, -1], [-5, -2, 0]], "k_point": [0.188, 0.145, 0.25]}, "large": {"atoms": 320, "nearest_image_Å": 15.9}}}, "run_times": ["search of many r²SCAN relaxations, four at a time, in the small cell, 10 runs (96 atoms): 228 to 962 s each on 16 vCPUs (AMD EPYC).", "r²SCAN relaxation, in the main cell, 34 runs: 23 to 133 s each on 8 vCPUs (AMD EPYC, Intel Xeon).", "HSE06 band edges, in the primitive cell (8 atoms): 8 s on 32 vCPUs (AMD EPYC).", "r²SCAN band edges, in the primitive cell, 2 runs (8 atoms): 6 to 10 s each on 32 vCPUs (AMD EPYC).", "HSE06 relaxation, in the main cell, 17 runs: 5 to 11 s each on one H100.", "r²SCAN single point, in the main cell on 2×2×2 k-points, 18 runs: 30 to 102 s each on 16 vCPUs (AMD EPYC, Intel Xeon).", "r²SCAN single point, in the main cell, 8 runs: 19 to 51 s each on 8 vCPUs (AMD EPYC).", "r²SCAN relaxation, in the large cell: 31 s on 32 vCPUs (AMD EPYC).", "r²SCAN relaxation, in the large cell, 3 runs: 4 to 6 s each on one H100."]}